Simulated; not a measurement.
{"formula": "Sr3Pa2ZrN6", "space_group": "C2/m", "property": "Bader charges", "method": {"name": "r²SCAN, with Bader's analysis of the density", "program": "our DFT code", "known_error": "In our tests on over 100 crystals, our DFT code's and VASP's mean charges of an element differed by 0.01 e in the median, and by about 0.3 e at most, in perchlorates, where our DFT code's match a calculation with all the electrons."}, "notes": ["A Bader charge is not an oxidation state: in a salt it's usually smaller, and in an alloy it also counts how the atoms share the space.", "Our own script averages the atoms' charges, and gives any maximum of the density on a bond between two like atoms of a non-metal or metalloid to those atoms.", "Electrons between the atoms, as in an electride, count as an atom's unless the density has a maximum there.", "The values leave out spin–orbit coupling.", "The remaining notes are on the crystal's structure and ground state.", "Few compounds of Pa have been made, so a missing competing phase is likelier than usual.", "DFT can miss strong correlation in the 5f bands of protactinium, so the real states at the Fermi level may be quite different."], "structure": {"cell": {"a": 6.098, "b": 10.561, "c": 6.292, "beta": 108.8}, "sites": [["Sr", "2a", 0, 0, 0], ["Sr", "4g", 0, 0.3364, 0], ["Pa", "4h", 0, 0.1669, 0.5], ["Zr", "2d", 0, 0.5, 0.5], ["N", "4i", 0.234, 0, 0.6975], ["N", "8j", 0.2313, 0.3343, 0.6971]], "relaxed_in": "r²SCAN", "starting_structure": "a calculated one from the Alexandria database"}, "values": {"mean_charges_e": {"Sr": 1.33, "Pa": 2.36, "Zr": 2.15, "N": -1.81}, "mean_basin_volumes_Å3": {"Sr": 17.4, "Pa": 17.3, "Zr": 12.5, "N": 15.4}}, "ground_state": {"method": "r²SCAN", "program": "our DFT code", "energy_above_hull_meV_per_atom": 34, "magnetic_order": "none"}, "run_times": {"this_property": ["Our DFT code, r²SCAN single point with Bader charges (12 atoms, 8×8×8 k-mesh): 41 s on 16 vCPUs (Intel Xeon)."]}}